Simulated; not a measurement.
{"step": "a step that breaks Si101–Si102, Al137–O216, O166–Al174, O183–Al199 and H256–H257 and forms Si101–H256, Si101–H257, Si102–H257 and Al202–H256, which the search gave in place of the O vacancy + H₂ → 2 H on its cations", "site": "a vacancy of O", "place": "0.2 Å into the amorphous Al₂O₃ from interface 1, the upper (001) face of Si under Al₂O₃", "stack": "Al₂O₃ on Si(001)", "model": "The clean cell has 255 atoms and is 10.9 × 10.9 Å in the plane. It repeats 17 Å of Si and 15 Å of amorphous Al₂O₃, with no vacuum. The cell is a periodic stack of 17 Å of Si(001), at its own r²SCAN lattice in the plane, and 15 Å of amorphous Al₂O₃, of about 3.2 g/cm³. The channel's two faces have 24 Si–O and 4 Si–H bonds, and 2 Si–Si between their own atoms. The film has just enough oxygen to close every shell. The learned potentials NEP89 and PET-MAD melted the film and cooled it over about 110 ps, with restraints that kept the faces' chosen bonds, the layers and a small dipole, and kept it from crystallising. It was chosen from several such quenches for a clean gap and a weak field in the channel, in r²SCAN. r²SCAN made and undid 12 defects in it, to let it settle, and relaxed its atoms and its period. A real interface has many local structures, and this is only one model. The disorder of so small a cell leaves a built-in field of about 0.7 V/nm in the film, in HSE06, which shifts its levels with depth.", "method": "Plane-wave PAW DFT in our DFT code, with waves that fade out about a cutoff of 510 eV and end at 561, the one k-point (¼, ¼, ¼) and 0.01 eV of Gaussian smearing. A model of springs sketched routes for this step, with its possible partners and the sides from which they meet. PET-MAD and another learned potential followed those, and proposed 2 routes. The meta-GGA r²SCAN took a single point at each one's top, and relaxed the ends of each, with all atoms free in a fixed lattice. It ran a climbing-image nudged elastic band of five inner images on 2 of them, and the one with about the lowest top is given, with a preference for the named bonds and for low ends. The screened hybrid HSE06 then relaxed that route's ends and band again. The values in the double range-separated hybrid HISS are single points on HSE06's structures. The values in r²SCAN+rVV10 and the GGA RPBE are single points on r²SCAN's structures. The periodic images of each stage's fitted dipole are removed by this study's own model of layered dielectrics. Every functional's start, top and end were solved with a search for lower electronic states. This is one step at one site of one model, and another mechanism can be lower. The energies have no vibrations, tunnelling or temperature.", "known_errors": "Against 10 measured activation energies of H₂'s reaction with dangling bonds and of the H's loss, with zero-point terms, HSE06 was 0.35 eV off on average (16% of their size). That missed our marks, but beat predicting no change between like cases. The others' mean misses were: HISS 0.36 eV (17%), r²SCAN 0.39 eV (18%). At the Si and Ge of a channel, its barriers counted from H₂ in the gas were on average 0.33 eV too low (21%), and its energies to free an H atom 0.48 eV too high (18%). Some of the measured barriers count from H₂ dissolved in the oxide, which could move that first error by 0.1 eV (6%) either way. Those are all in Si, SiGe, SiC or SiO₂, and no other material's, passivant's or step's energy was checked. In 162 cases drawn at random, a wider search from another seed found a top over 0.1 eV lower in r²SCAN for 11, by up to 1.05 eV (65% of its barrier). In 124 cases, VASP's r²SCAN barrier on the same structures differed by 0.01 eV on average (0.9%). A site alone was relaxed once from the clean stack's structure, with no search for lower forms. ", "notes": ["The path was begun for the named step, so a more direct one between these ends can be much lower.", "In HSE06 and r²SCAN the step between the relaxed ends differs from its name, as Si101–Si102 also breaks, Si101–H256 also forms, Si102–H257 also forms and Si102–H256 is parted at both ends.", "The two paths differ in whether Al132–O201 and Al168–O196 change, so some of the functionals' spread may come from that."], "conventions": "The reaction energy is the end's less the start's. Each is this route's own local minimum, with the reactants or the products side by side, and their lowest form can lie well under it. Atoms keep their numbers in the clean stack, but for added ones and the site's own H, which follow those, and z runs across the layers. Each near atom is given in one periodic image, so a bond may cross the cell's edge. An IAO charge is an atom's charge in our DFT code's intrinsic atomic orbitals.", "bonds_in_HSE06": {"broken": ["Si101–Si102", "Al137–O216", "O166–Al174", "O183–Al199", "H256–H257"], "formed": ["Si101–H256", "Si101–H257", "Si102–H257", "Al202–H256"]}, "barrier_eV": {"HSE06": 1.79, "HISS": 1.93, "r²SCAN": 1.73, "r²SCAN+rVV10": 1.74, "RPBE": 1.7}, "reverse_barrier_eV": {"HSE06": 1.19, "HISS": 1.33, "r²SCAN": 1.2, "r²SCAN+rVV10": 1.19, "RPBE": 1.08}, "reaction_energy_eV": {"HSE06": 0.59, "HISS": 0.61, "r²SCAN": 0.54, "r²SCAN+rVV10": 0.55, "RPBE": 0.63}, "eV over the neutral site alone and H₂ in the gas": {"start": {"HSE06": 0.31, "HISS": 0.25, "r²SCAN": 0.24, "r²SCAN+rVV10": 0.13, "RPBE": 0.59}, "top": {"HSE06": 2.09, "HISS": 2.19, "r²SCAN": 1.97, "r²SCAN+rVV10": 1.87, "RPBE": 2.3}, "end": {"HSE06": 0.9, "HISS": 0.86, "r²SCAN": 0.78, "r²SCAN+rVV10": 0.68, "RPBE": 1.22}}, "agreement_of_the_functionals": {"spread_of_the_barrier": "0.23 eV, or 13% of HSE06's barrier", "all_give_the_reaction_energy_one_sign": true}, "paths": {"HSE06": {"distance_along_it_angstrom": [0.0, 0.96, 2.91, 4.69, 6.46, 8.15, 9.85], "uncorrected_energy_eV": [0.0, 0.02, 0.24, 0.32, 0.38, 1.79, 0.59], "lengths_angstrom": {"Si101–Si102": [2.45, 2.45, 2.45, 2.46, 2.47, 2.9, 3.11], "Si101–H256": [5.58, 5.65, 4.69, 3.52, 3.06, 2.32, 1.63], "Si101–H257": [5.94, 5.86, 4.86, 3.68, 2.43, 1.71, 1.75], "Si102–H256": [5.66, 5.44, 4.64, 3.39, 2.91, 2.59, 2.62], "Si102–H257": [5.73, 5.93, 4.84, 3.66, 2.51, 1.7, 1.59], "Al137–O216": [2.0, 2.03, 2.45, 2.49, 2.57, 2.59, 2.76], "O166–Al174": [2.18, 2.18, 2.19, 2.2, 2.22, 2.26, 2.5], "O183–Al199": [1.94, 1.94, 1.97, 1.97, 2.01, 2.04, 2.51], "Al202–H256": [4.91, 4.86, 4.29, 3.26, 2.54, 1.78, 1.76], "H256–H257": [0.75, 0.74, 0.75, 0.74, 0.75, 1.19, 2.03]}}, "r²SCAN": {"distance_along_it_angstrom": [0.0, 1.22, 3.34, 4.99, 5.71, 7.75, 9.56], "uncorrected_energy_eV": [0.0, 0.08, 0.29, 0.4, 0.41, 1.73, 0.53], "lengths_angstrom": {"Si101–Si102": [2.46, 2.46, 2.46, 2.47, 2.48, 2.92, 3.15], "Si101–H256": [5.59, 5.76, 4.22, 3.51, 3.2, 2.33, 1.63], "Si101–H257": [5.94, 5.08, 4.15, 3.0, 2.63, 1.72, 1.75], "Si102–H256": [5.68, 5.58, 4.19, 3.53, 3.11, 2.59, 2.66], "Si102–H257": [5.72, 5.1, 4.11, 2.79, 2.57, 1.71, 1.6], "Al132–O201": [2.48, 2.48, 2.48, 2.51, 2.51, 2.56, 2.18], "Al137–O216": [2.11, 2.47, 2.53, 2.54, 2.57, 2.58, 2.77], "O166–Al174": [2.2, 2.21, 2.21, 2.21, 2.23, 2.28, 2.55], "Al168–O196": [2.71, 2.71, 2.73, 2.7, 2.67, 2.54, 2.26], "O183–Al199": [1.95, 1.99, 1.99, 2.0, 2.01, 2.05, 2.6], "Al202–H256": [4.91, 5.06, 3.97, 3.36, 2.86, 1.77, 1.75], "H256–H257": [0.74, 0.74, 0.75, 0.74, 0.74, 1.18, 2.02]}}}, "hydrogen's_vibrations_in_r²SCAN": {"moving_atoms_with_all_others_held": ["H256", "H257"], "harmonic_modes_per_cm": {"start": [260, 375, 394, 471, 578, 4358], "top": ["956i", 745, 1053, 1169, 1282, 1526], "end": [654, 771, 1172, 1431, 1536, 1694], "H₂ in the gas": [4437]}, "zero_point_energy_to_add_eV": {"barrier": {"H": -0.041, "D": -0.029}, "top_over_H₂_in_the_gas": {"H": 0.08, "D": 0.06}, "reverse_barrier": {"H": -0.092, "D": -0.065}, "reaction_energy": {"H": 0.051, "D": 0.036}}}, "rates": {"about": "Estimates as (kT/h) exp(−barrier/kT), with any zero-point term above, and with no entropy or tunnelling. They are for atoms that already lie as at that end, so the supply of a reactant isn't in them. A barrier under 0.15 eV has none, nor has a path with no top between its ends, or an end that is held or that lies over a dip. The isotope ratio is from the harmonic partition functions of the modes above. An error of 0.1 eV is a factor of 18 at 125 °C, and of 6 at 400 °C.", "forward at 125 °C": {"log10_per_second": {"HSE06": -9.2, "HISS": -11.0, "r²SCAN": -8.5, "r²SCAN+rVV10": -8.6, "RPBE": -8.1}, "spread_in_decades": 2.9, "rate_over_that_with_D_for_every_moving_H": 2.7}, "forward at 400 °C": {"log10_per_second": {"HSE06": 0.1, "HISS": -1.0, "r²SCAN": 0.5, "r²SCAN+rVV10": 0.4, "RPBE": 0.7}, "spread_in_decades": 1.7, "rate_over_that_with_D_for_every_moving_H": 2.3}, "reverse at 125 °C": {"log10_per_second": {"HSE06": -1.0, "HISS": -2.8, "r²SCAN": -1.1, "r²SCAN+rVV10": -1.0, "RPBE": 0.4}, "spread_in_decades": 3.2, "rate_over_that_with_D_for_every_moving_H": 2.3}, "reverse at 400 °C": {"log10_per_second": {"HSE06": 4.9, "HISS": 3.9, "r²SCAN": 4.9, "r²SCAN+rVV10": 4.9, "RPBE": 5.7}, "spread_in_decades": 1.8, "rate_over_that_with_D_for_every_moving_H": 1.8}}, "electrons_in_HSE06": {"gap of Si, eV": 1.13, "start": {"iao_charges": {"H256": 0.02, "H257": 0.0, "Si101": 0.53, "Si102": 0.53, "Al202": 1.3}}, "top": {"iao_charges": {"H256": -0.23, "H257": 0.0, "Si101": 0.71, "Si102": 0.66, "Al202": 1.16}, "localised orbitals over the valence edge of Si": [{"eV": -1.28, "spin": "both", "filling": 1.0, "largest_shares": {"H256": 0.13, "H257": 0.06, "Si102": 0.04, "Si101": 0.04}}]}, "end": {"iao_charges": {"H256": -0.22, "H257": -0.17, "Si101": 0.8, "Si102": 0.77, "Al202": 1.21}}}, "ends_in_HSE06": {"start": [{"atom": "H256", "bonds_angstrom": {"H257": 0.746}}, {"atom": "H257", "bonds_angstrom": {"H256": 0.746}}, {"atom": "Si101", "bonds_angstrom": {"O112": 1.681, "Si90": 2.366, "Si95": 2.393, "Si102": 2.453}, "bond_angles_degrees": [96.4, 105.4, 105.9, 108.0, 119.5, 119.9]}, {"atom": "Si102", "bonds_angstrom": {"O113": 1.679, "Si93": 2.358, "Si94": 2.44, "Si101": 2.453}, "bond_angles_degrees": [97.3, 102.2, 104.8, 108.2, 117.5, 125.1]}, {"atom": "Al202", "bonds_angstrom": {"O245": 1.762, "O183": 1.782, "O112": 1.839, "O113": 1.911, "O234": 1.987}}], "end": [{"atom": "H256", "bonds_angstrom": {"Si101": 1.627, "Al202": 1.765}, "bond_angles_degrees": [106.0]}, {"atom": "H257", "bonds_angstrom": {"Si102": 1.592, "Si101": 1.755}, "bond_angles_degrees": [136.5]}, {"atom": "Si101", "bonds_angstrom": {"H256": 1.627, "O112": 1.674, "H257": 1.755, "Si95": 2.408, "Si90": 2.442}}, {"atom": "Si102", "bonds_angstrom": {"H257": 1.592, "O113": 1.631, "Si93": 2.334, "Si94": 2.41}, "bond_angles_degrees": [87.8, 92.1, 103.9, 106.8, 122.4, 128.3]}, {"atom": "Al202", "bonds_angstrom": {"O183": 1.76, "H256": 1.765, "O245": 1.789, "O234": 1.934, "O112": 2.049, "O113": 2.053}}]}, "near_atoms_in_HSE06_angstrom": {"start": {"H257": [3.88, -2.83, 0.97], "H256": [3.24, -3.2, 1.05], "Si102": [0.29, 1.5, -0.1], "Si101": [-1.38, -0.3, -0.12], "Al202": [-0.07, 0.13, 2.49], "O113": [0.3, 1.76, 1.56], "O112": [-1.56, -0.41, 1.55], "Si95": [-0.46, -2.15, -1.32], "Si94": [2.16, 0.63, -1.39], "Si86": [0.92, -0.86, -2.76], "O245": [1.59, -0.44, 2.57], "Si90": [-3.17, 0.49, -1.45], "Si93": [-0.5, 3.25, -1.46], "O234": [-0.33, -1.5, 3.6], "O115": [1.06, -3.1, 1.5], "O183": [-1.12, 1.1, 3.55], "Si104": [0.61, -3.75, 0.1], "H108": [3.94, -0.66, 0.94], "Si85": [-1.88, 1.91, -2.84], "Al249": [1.32, -2.24, 3.04], "Si97": [4.09, -0.37, -0.53], "Si77": [-0.46, 0.51, -4.12], "Al199": [-2.46, -0.31, 3.47], "Al161": [-0.06, 2.78, 3.25], "Al169": [2.57, 0.57, 3.67], "O196": [1.48, 1.93, 4.01], "O111": [-3.73, -3.11, 0.8], "Al137": [-3.92, -3.1, 2.52], "Si91": [5.03, -2.2, -1.61], "O166": [-2.31, -0.17, 5.31], "Al224": [-1.5, 1.52, 5.42], "O216": [5.4, -1.87, 2.55], "Al214": [4.41, -3.15, 3.49], "O213": [3.37, -4.73, 3.18], "Al174": [-4.25, 0.82, 5.2], "O105": [5.23, -4.91, 0.17]}, "top, those over 0.1 Å from the start": {"H257": [0.0, 0.0, 0.0], "H256": [0.46, -0.76, 0.79], "Si102": [0.37, 1.66, -0.13], "Si101": [-1.66, -0.42, -0.1], "Al202": [-0.02, 0.01, 2.32], "O112": [-1.82, -0.31, 1.53], "O245": [1.66, -0.41, 2.75], "Si90": [-3.29, 0.53, -1.47], "Si93": [-0.59, 3.32, -1.47], "O234": [-0.35, -1.6, 3.35], "O115": [1.25, -3.18, 1.5], "O183": [-0.96, 1.04, 3.51], "H108": [3.72, -0.66, 0.95], "Si97": [3.98, -0.36, -0.49], "Al199": [-2.41, -0.39, 3.41], "Al169": [2.63, 0.61, 3.76], "O196": [1.6, 2.03, 4.06], "Al137": [-3.63, -3.38, 2.54], "O166": [-2.19, -0.22, 5.26], "O216": [5.21, -1.81, 2.47], "O105": [5.13, -4.84, 0.23]}, "end, those over 0.1 Å from the start": {"H257": [-0.62, 0.74, -0.58], "H256": [-0.02, -0.64, 0.78], "Si102": [0.52, 1.76, -0.12], "Si101": [-1.52, -0.58, 0.14], "Al202": [-0.15, 0.03, 2.4], "O113": [0.38, 1.79, 1.5], "O112": [-2.04, -0.35, 1.71], "O245": [1.56, -0.4, 2.71], "Si90": [-3.16, 0.45, -1.34], "Si93": [-0.48, 3.36, -1.5], "O234": [-0.4, -1.64, 3.35], "O115": [1.23, -3.11, 1.45], "O183": [-0.87, 1.16, 3.55], "H108": [3.74, -0.67, 0.91], "Al199": [-2.67, -0.59, 3.45], "Al161": [0.04, 2.73, 3.29], "O196": [1.64, 2.09, 4.14], "Al137": [-3.62, -3.52, 2.54], "O166": [-2.16, -0.28, 5.16], "Al224": [-1.47, 1.45, 5.31], "O216": [5.08, -1.84, 2.41], "Al174": [-4.4, 0.84, 5.17]}}, "other_routes_in_r²SCAN": ["It came to the given one's energies again."], "run_times": ["r²SCAN relaxation in our DFT code (255 atoms): 63 s on 16 vCPUs (AMD EPYC).", "r²SCAN single point with a search for lower states in our DFT code, 5 runs (254 to 256 atoms): 123 to 410 s each on 16 vCPUs (AMD EPYC, Intel Xeon).", "sketches of the reaction's routes from a model of springs: 3 s on 2 vCPUs (Intel Xeon).", "searches for saddles and their ends with a learned potential, and not DFT (256 atoms): 30 s on one shared H100.", "r²SCAN single point in our DFT code, 2 runs (256 atoms): 72 to 116 s each on 16 vCPUs (Intel Xeon).", "r²SCAN relaxation of a reaction's end in our DFT code, 5 runs (254 to 256 atoms): 80 to 503 s each on 16 vCPUs (AMD EPYC, AMD EPYC 9755, Intel Xeon).", "search of the reaction's routes with the learned potential PET-MAD (256 atoms): 876 s on 16 vCPUs (Intel Xeon).", "r²SCAN elastic band in our DFT code, 2 runs (256 atoms): 837 to 2,515 s each on 16 vCPUs (AMD EPYC, AMD EPYC 9755).", "HSE06 relaxation in our DFT code (255 atoms): 289 s on 16 vCPUs (AMD EPYC).", "HSE06 single point with a search for lower states in our DFT code (255 atoms): 433 s on 32 vCPUs (AMD EPYC).", "HSE06 relaxation of a reaction's end in our DFT code, 2 runs (256 atoms): 225 to 582 s each on 16 vCPUs (AMD EPYC, Intel Xeon).", "HSE06 elastic band in our DFT code (256 atoms): 4,174 s on 32 vCPUs (Intel Xeon).", "HSE06 single point with a search for lower states in our DFT code, 4 runs (254 to 256 atoms): 32 to 33 s each on one H100.", "HSE06 relaxation of a reaction's end in our DFT code (254 atoms): 18 s on one H100.", "HISS single point with a search for lower states in our DFT code, 4 runs (254 to 256 atoms): 48 to 49 s each on one H100.", "HISS single point with a search for lower states in our DFT code (255 atoms): 512 s on 32 vCPUs (AMD EPYC).", "RPBE single point with a search for lower states in our DFT code, 5 runs (254 to 256 atoms): 82 to 220 s each on 16 vCPUs (AMD EPYC, Intel Xeon).", "r²SCAN+rVV10 single point with a search for lower states in our DFT code, 5 runs (254 to 256 atoms): 89 to 208 s each on 16 vCPUs (AMD EPYC, Intel Xeon).", "r²SCAN displacements of hydrogen in our DFT code, 3 runs (256 atoms): 278 to 500 s each on 16 vCPUs (AMD EPYC, Intel Xeon)."]}